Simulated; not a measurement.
{"formula": "NiGa4Al", "space_group": "I4/mcm", "property": "relaxed structure and formation energy", "method": {"name": "r²SCAN", "program": "dft", "known_error": "On alloys and other crystals with few anions or none in our tests, it missed measured formation enthalpies by 0.05 eV per atom and volumes by 1.5% on average. Its competing phases and elements may have used any of our builds. Put on one zero, their energies agreed within 0.13 meV per atom in nine of ten, but about one magnetic run in fifty ended in another state."}, "notes": ["A learned potential took the relaxation's first steps, and DFT finished it. No distortion of lower symmetry was looked for, except any that an order of spins or orbitals brings, so the crystal may be unstable against one.", "The hull is built from a list of measured and predicted phases of these elements, in the same method. Most of those were relaxed by a learned potential and then loosely by DFT, which in a few left the potential's cell as it was.", "In our tests the cohesive energies of 22 transition metals missed by 0.4 eV per atom on average, and a compound carries its elements' errors in proportion.", "The states at the Fermi level are averaged over about 0.1 eV.", "The formation energy is relative to ferromagnetic fcc Ni, α-Ga and fcc Al.", "Our list of phases has no other structure of this formula, so none was compared."], "values": {"formation_energy_eV_per_atom": -0.193, "energy_above_hull_meV_per_atom": 48, "cohesive_energy_eV_per_atom": 3.46, "band_gap_eV": 0.0, "states_at_fermi_level_per_eV_per_atom": 0.17, "unenhanced_sommerfeld_coefficient_mJ_per_K2_per_mol_of_atoms": 0.41, "density_g_per_cm3": 6.49, "volume_Å3_per_atom": 15.54, "magnetic_order": "none", "dimensions_of_bonding": 3, "is_polar": false, "nearest_neighbours_Å": {"Ni–Al": 2.42, "Ni–Ga": 2.58}, "neighbours": {"Ni": "2 Al at 2.42 Å and 8 Ga at 2.58 Å", "Ga": "2 Ni at 2.58 Å, 5 Ga at 2.66 to 2.81 Å and 2 Al at 2.73 Å", "Al": "2 Ni at 2.42 Å (180° apart) and 8 Ga at 2.73 Å"}, "lowest_mixture_of_other_formulas": [{"formula": "Ga", "share_of_atoms": 0.537}, {"formula": "Ni2Al3", "space_group": "P-3m1", "share_of_atoms": 0.278, "formation_energy_eV_per_atom": -0.64, "structure_is_from": "the Materials Project"}, {"formula": "Ni3Ga7", "space_group": "R-3m", "share_of_atoms": 0.185, "formation_energy_eV_per_atom": -0.337, "structure_is_from": "our own calculations"}], "energy_above_that_mixture_meV_per_atom": 48}, "structure": {"cell": {"a": 6.212, "c": 9.666}, "sites": [["Ni", "4a", 0, 0, 0.25], ["Ga", "16l", 0.1514, 0.6514, 0.1423], ["Al", "4c", 0, 0, 0]], "relaxed_in": "r²SCAN", "before_relaxation": {"source": "a calculated one from the Alexandria database", "space_group": "I4/mcm", "cell": {"a": 6.309, "c": 9.76}, "sites": [["Ni", "4a", 0, 0, 0.25], ["Ga", "16l", 0.1518, 0.6518, 0.1415], ["Al", "4c", 0, 0, 0]]}}, "notes_on_the_results": {"notes": ["The relaxed crystal is itself among the listed phases, one from Alexandria.", "No lower state came from starting with parallel or opposed spins.", "Its electrons could fill whole bands, but these overlap the next by at least 0.85 eV."]}, "run_times": {"relaxation_and_ground_state": ["The learned potential PET-OMat, first guess at the structure, which DFT may not use (12 atoms): 13 s on 4 vCPUs (AMD EPYC).", "r²SCAN single point, 8 runs (12 atoms): from 8 s (200 k-points, light settings) to 23 s (200 k-points, spin-polarised, light settings) on 4 vCPUs (AMD EPYC), summing to 1.8 min.", "r²SCAN single point, 4 runs (24 atoms, spin-polarised, light settings): from 12 s (100 k-points) to 14 s (108 k-points) on 16 vCPUs (AMD EPYC), summing to 50 s.", "r²SCAN relaxation (12 atoms, 200 k-points, 5 steps): 8 s on 16 vCPUs (AMD EPYC).", "r²SCAN single point with band energies (12 atoms, 245 k-points, bands at 114 k-points): 11 s on 16 vCPUs (AMD EPYC).", "Together these used 27 vCPU-minutes."]}}